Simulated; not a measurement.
{"formula": "Sc2Ti4O9", "space_group": "Cc", "property": "refractive index and optical absorption", "method": {"name": "r²SCAN+U by independent particles, moved to HSE06's gap, without excitons, local fields, phonons or spin–orbit coupling", "program": "dft", "known_error": "We have no test on magnets, and in our tests on 54 other crystals with direct gaps over 1.2 eV, it missed the refractive index measured below the gap by 3% on average."}, "notes": ["In a magnet one shift for all transitions is crude, and those within an ion's own shell, which colour many such crystals, are missing.", "HSE06 can hold up moments and open a false gap in a compound that is really a metal, as many with one d electron or a mixed valence are.", "The onsets share the error of HSE06's gap. In our tests on seven magnetic oxides of Ti or V, HSE06's gap was 0.9 to 2.2 eV wider than the measured one.", "The remaining notes are on the crystal's structure and ground state.", "r²SCAN+U can choose the wrong magnetic order, or give one to a crystal that really has none.", "A U can give moments to a compound with one d electron that really has none, as it does the metal SrVO₃, and VO₂, whose ions really pair.", "With a U, an order of the d orbitals can distort a crystal far more than it really does."], "structure": {"cell": {"a": 9.053, "b": 5.235, "c": 14.09, "beta": 90.23}, "sites": [["Sc", "4a", 0, 0.0077, 0], ["Sc", "4a", 0.004, 0.0194, 0.2896], ["Ti", "4a", 0.174, 0.4944, 0.4586], ["Ti", "4a", 0.1755, 0.4867, 0.6618], ["Ti", "4a", 0.3366, 0.0157, 0.1276], ["Ti", "4a", 0.3434, 0.0079, 0.3306], ["O", "4a", 0.0013, 0.304, 0.8917], ["O", "4a", 0.0155, 0.3446, 0.5668], ["O", "4a", 0.1548, 0.1617, 0.3977], ["O", "4a", 0.1707, 0.2142, 0.0583], ["O", "4a", 0.1935, 0.1302, 0.7285], ["O", "4a", 0.3191, 0.3338, 0.5618], ["O", "4a", 0.3305, 0.3233, 0.2274], ["O", "4a", 0.3513, 0.342, 0.8951], ["O", "4a", 0.49, 0.1353, 0.7264]], "relaxed_in": "r²SCAN+U (U = 1.4 eV on Ti)", "starting_structure": "a calculated one from the Alexandria database"}, "values": {"refractive_index_at_long_wavelengths": 2.26, "electronic_permittivity": 5.1, "refractive_index_at_589_nm": 2.54, "refractive_index_at_589_nm_by_polarisation": {"at 18° from c": 2.44, "at 17° from a": 2.53, "along b": 2.66}, "birefringence_at_long_wavelengths": 0.08, "birefringence_at_589_nm": 0.217, "abbe_number": null, "onset_of_direct_absorption_at_1_per_μm_eV": 2.2, "onset_above_band_gap_eV": 0.09, "onset_of_direct_absorption_at_10_per_μm_eV": 2.55, "direct_absorption_at_589_nm_per_μm": 0, "efficiency_of_an_ideal_solar_cell_0.5_μm_thick_by_direct_absorption_percent": 17.6}, "ground_state": {"method": "r²SCAN+U", "program": "dft", "energy_above_hull_meV_per_atom": 24, "magnetic_order": "antiferromagnetic"}, "notes_on_the_results": {"notes": ["Every transition is moved up by 0.89 eV, which makes the least direct gap 2.18 eV, as in HSE06. The band gap in HSE06 is 2.11 eV, and without phonons nothing is absorbed between the two.", "The transition across r²SCAN+U's least direct gap is weak: its Kane energy 2|p|²/m is 0.05 eV, as a mean over polarisations. No transition at that point up to 3.0 eV higher has a mean Kane energy of 1 eV.", "Some polarisation reaches 1 per μm at 2.18 eV, and at 2.28 eV all of them do, a spread of 0.10 eV. The first polarisation lies along b and the last perpendicular to the ab plane, 90° apart.", "Up to 9 eV, the mean ε₂, smoothed, has peaks of 3.6 at 2.8 eV and 1.7 at 3.6 eV.", "The mean index rises by 0.2666 from 656 to 486 nm, for an Abbe number of 5.8, which doesn't count, since the crystal absorbs at or near those wavelengths.", "Sunlight (AM1.5G) offers 12.4 mA/cm² above the band gap of 2.11 eV, of which a film 500 nm thick on a mirror, with no reflection at its front, absorbs 10.6 by direct transitions. With only the radiative loss of a perfect absorber with that gap, a film's efficiency would be 17.6%.", "The remaining notes are on the crystal's structure and ground state.", "The crystal's relaxation began in space group P-3c1 with 30 atoms in the primitive cell, and didn't keep that symmetry."]}, "run_times": {"this_property": ["HSE06 single point with band energies (60 atoms, 12 k-points, bands at 8 k-points, spin-polarised): 5.8 min on 32 vCPUs (AMD EPYC).", "r²SCAN+U single point with independent-particle optics, 2 runs (60 atoms, 60 k-points, spin-polarised): 6.1 min (1 k-point for the optics, 193 empty bands) and 66 min (275 empty bands) on 16 vCPUs (AMD EPYC).", "Together these used 22 vCPU-hours."]}}